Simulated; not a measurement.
{"formula": "Tl3ScPu2Te6", "space_group": "C2/m", "property": "refractive index and optical absorption", "method": {"name": "r²SCAN+rVV10 by independent particles, moved to HSE06's gap, without excitons, local fields, phonons or spin–orbit coupling", "program": "dft", "known_error": "We have no test on magnets, and in our tests on 54 other crystals with direct gaps over 1.2 eV, it missed the refractive index measured below the gap by 3% on average."}, "notes": ["Spin–orbit coupling, which is left out, splits a partly filled f shell, and may change the gap and this spectrum markedly.", "The onsets share the error of HSE06's gap. We have no test on such magnets, and in our tests on four magnetic dioxides of actinides HSE06 missed the measured gap by 0.3 eV on average.", "The remaining notes are on the crystal's structure and ground state.", "A partly filled 5f shell has several states in r²SCAN, and a calculation can end in one that is up to 0.1 eV per atom above the lowest, with another gap and another ranking of the magnetic orders.", "The ground state's band edges weren't searched for again with spin–orbit coupling, so its gap with that may be too wide. The ground state's two gaps alone don't show whether spin–orbit coupling has inverted the bands.", "r²SCAN+rVV10 can choose the wrong magnetic order, or give one to a crystal that really has none."], "caution": "Some of these results are doubtful; see the notes after them.", "structure": {"cell": {"a": 7.645, "b": 13.374, "c": 8.401, "beta": 108.02}, "sites": [["Tl", "2a", 0, 0, 0], ["Tl", "4g", 0, 0.3268, 0], ["Sc", "2d", 0, 0.5, 0.5], ["Pu", "4h", 0, 0.1654, 0.5], ["Te", "4i", 0.2557, 0, 0.7179], ["Te", "8j", 0.2286, 0.3417, 0.7117]], "relaxed_in": "r²SCAN+rVV10", "starting_structure": "a calculated one from the Alexandria database"}, "values": {"refractive_index_at_long_wavelengths": 3.06, "electronic_permittivity": 9.37, "refractive_index_at_589_nm": 3.5, "refractive_index_at_589_nm_by_polarisation": {"at 42° from c": 3.36, "along b": 3.55, "at 24° from a": 3.58}, "birefringence_at_long_wavelengths": 0.073, "birefringence_at_589_nm": 0.223, "abbe_number": null, "onset_of_direct_absorption_at_1_per_μm_eV": 1.49, "onset_above_band_gap_eV": 0.33, "onset_of_direct_absorption_at_10_per_μm_eV": 2.4, "direct_absorption_at_589_nm_per_μm": 6.9, "efficiency_of_an_ideal_solar_cell_0.5_μm_thick_by_direct_absorption_percent": 24.0}, "ground_state": {"method": "r²SCAN+rVV10", "program": "dft", "energy_above_hull_meV_per_atom": 4, "magnetic_order": "antiferromagnetic"}, "notes_on_the_results": {"notes": ["Every transition is moved up by 0.69 eV, which makes the least direct gap 1.16 eV, as in HSE06. That is also its band gap.", "The transition across r²SCAN+rVV10's least direct gap is forbidden or nearly so: its Kane energy 2|p|²/m is under 0.01 eV. The first transition at that point whose mean Kane energy is 1 eV or more lies 1.36 eV higher.", "Direct absorption that is under 1 per μm, but can still matter in a thick piece, begins at the least direct gap of 1.16 eV.", "Some polarisation reaches 1 per μm at 1.47 eV, and at 1.60 eV all of them do, a spread of 0.14 eV. The first polarisation lies along b and the last at 32° from c, 90° apart.", "Up to 8 eV, the mean ε₂, smoothed by 0.1 eV, has a peak of 16 at 4.9 eV.", "Light of 589 nm lies above the direct gap, so the index there is the real part of a complex one, which we haven't tested and which can change fast with the wavelength. The mean index rises by 0.2779 from 656 to 486 nm, for an Abbe number of 9.0, which doesn't count, since the crystal absorbs at or near those wavelengths.", "Sunlight (AM1.5G) offers 41.9 mA/cm² above the band gap of 1.16 eV, of which a film 500 nm thick on a mirror, with no reflection at its front, absorbs 30.4. With only the radiative loss of a perfect absorber with that gap, a film's efficiency would be 24.0%. That is as uncertain as the absorption near the edge.", "The shift exceeds the gap that it corrects, so the strength of the absorption near the edge is uncertain. Where that absorption is strong, the index is uncertain too, even at long wavelengths. In a magnet one shift for all transitions is crude, and those within an ion's own shell, which colour many such crystals, are missing. With Tl and Pu, spin–orbit coupling could lower the edge by anything from almost nothing to about 1.2 eV, and no value from this spectrum is corrected for that. If p, d or f levels of Tl, Pu and Te form a band edge, spin–orbit coupling mixes them, which can brighten a weak or forbidden transition, though not one that parity forbids, and can shrink the spread between polarisations. r²SCAN+rVV10 misplaces the f levels of Pu, so the transitions from or to them are unreliable.", "The remaining notes are on the crystal's structure and ground state.", "The ground state's moments on plutonium are the spins alone, without the orbital moments that spin–orbit coupling brings. The real moments on plutonium, and their order, may be quite different, or they may vanish.", "In r²SCAN+rVV10, a gap as narrow as this crystal's is often half the real one, or less."]}, "run_times": {"this_property": ["HSE06 single point with band energies, 2 runs (24 atoms, 8 k-points, bands at 2 k-points, spin-polarised): 28 min to 3.8 h each on 32 vCPUs (Intel Xeon).", "PBEsol+U single point, 2 runs (24 atoms, 4 k-points, spin-polarised): 43 s to 2.2 min each on 4 vCPUs (Intel Xeon).", "PBEsol+U search for the lowest filling of the orbitals (24 atoms, 4 k-points, spin-polarised, light settings): 21 min on 4 vCPUs (Intel Xeon).", "r²SCAN+rVV10 single point with independent-particle optics, 2 runs (24 atoms, 54 k-points, spin-polarised): 6.3 min (1 k-point for the optics, 90 empty bands) and 92 min (198 empty bands, k·p interpolation between the k-points) on 16 vCPUs (Intel Xeon).", "Together these used 164 vCPU-hours."]}}